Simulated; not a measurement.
{"formula": "LaPt2Ga", "space_group": "Pnma", "property": "electric field gradients and quadrupole couplings", "method": {"name": "r²SCAN", "program": "dft", "known_error": "These runs use's own PAW data, which differ from the ground state's."}, "notes": ["The gradients are for atoms at rest. Vzz is the tensor's principal value of largest size. A coupling is the size of eQVzz/h, for the isotope's tabulated quadrupole moment Q (Stone, IAEA, INDC(NDS)-0833, 2021).", "Spin–orbit coupling is left out, which can move the gradients at and beside Pt. In our tests it moved some heavy elements' by next to nothing, and Bi's in Bi₂Se₃ by over half.", "We haven't compared a gradient at Pt with measurement, so the known error doesn't cover it."], "caution": "Some of these results are doubtful; see the notes after them.", "values": {"sites": {"La": {"Vzz_1e21_V_per_m2": 5.33, "asymmetry": 0.91, "isotope": "139La", "quadrupole_coupling_size_MHz": 26.6, "highest_NQR_line_MHz": 5.19}, "Pt": {"Vzz_1e21_V_per_m2": -22.9, "asymmetry": 0.82, "Vzz_axis": "towards a neighbouring Ga"}, "Ga": {"Vzz_1e21_V_per_m2": 7.12, "asymmetry": 0.02, "isotope": "69Ga", "quadrupole_coupling_size_MHz": 29.4, "highest_NQR_line_MHz": 14.7}}}, "structure": {"cell": {"a": 7.57, "b": 7.048, "c": 5.949}, "sites": [["La", "4c", 0.0275, 0.25, 0.1513], ["Pt", "8d", 0.1773, 0.0532, 0.5844], ["Ga", "4c", 0.375, 0.25, 0.8505]], "relaxed_in": "r²SCAN", "starting_structure": "a calculated one from the Alexandria database"}, "ground_state": {"method": "r²SCAN", "program": "dft", "energy_above_hull_meV_per_atom": 14, "magnetic_order": "none"}, "notes_on_the_results": {"notes": ["By Löwdin's projections in the DFT code, Pt's d orbitals hold 9.02 electrons, and dxy + dx²−y² − (dxz + dyz)/2 − dz² is +0.09, with z along the axis of Vzz. These counts move charge from anions to cations, so they compare only between sites with like neighbours, and to about 0.03 electron. A positive imbalance makes Vzz more positive, but uneven p orbitals, which aren't counted, often outweigh it.", "The gradient at Pt is what is left of large parts that cancel.", "At La and Ga, a coarser mesh of k-points may change the gradient by up to a quarter, or by 0.04 × 10²¹ V/m² where it is small.", "Where the asymmetry is near 1, Vzz's sign and axis say little.", "The remaining notes are on the crystal's structure and ground state.", "The crystal lies 14 meV per atom above another structure of this formula, one from Alexandria in space group Pnma too but with its atoms arranged differently."]}, "run_times": {"this_property": ["r²SCAN single point with electric field gradients (16 atoms, 576 k-points): 2.9 min on 4 vCPUs (Intel Xeon).", "r²SCAN single point with electric field gradients on a coarser k-mesh as a check (16 atoms, 300 k-points): 78 s on 4 vCPUs (Intel Xeon).", "r²SCAN single point (16 atoms, 300 k-points): 43 s on 16 vCPUs (Intel Xeon).", "Together these used 28 vCPU-minutes."]}}